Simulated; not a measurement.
{"formula": "BaYCuS3", "space_group": "Cmcm", "property": "refractive index and optical absorption", "method": {"name": "r²SCAN by independent particles, moved to HSE06's gap, without excitons, local fields, phonons or spin–orbit coupling", "program": "dft", "known_error": "In our tests on 54 crystals with direct gaps over 1.2 eV, it missed the refractive index measured below the gap by 3% on average, while Abbe numbers were about a quarter too high, and absorption near the edge was often only half the measured."}, "notes": ["The onsets share the error of HSE06's gap. In our tests on 80 compounds of Cu or Ag, HSE06 missed the measured gap by 0.35 eV on average, and was usually too narrow.", "Coordinates of k are in the reciprocal axes of the conventional cell.", "The remaining notes are on the crystal's structure and ground state.", "r²SCAN puts Cu's and Ag's filled d levels too high, so such a compound's gap is typically 0.6 to 1.1 eV too narrow, and can close."], "structure": {"cell": {"a": 4.012, "b": 13.524, "c": 10.242}, "sites": [["Ba", "4c", 0, 0.256, 0.25], ["Y", "4a", 0, 0, 0], ["Cu", "4c", 0, 0.5321, 0.25], ["S", "4c", 0, 0.9347, 0.25], ["S", "8f", 0, 0.3687, 0.5644]], "relaxed_in": "r²SCAN", "starting_structure": "a calculated one from the Materials Project"}, "values": {"refractive_index_at_long_wavelengths": 2.4, "electronic_permittivity": 5.77, "refractive_index_at_589_nm": 2.54, "refractive_index_at_589_nm_by_polarisation": {"along a": 2.57, "along b": 2.48, "along c": 2.56}, "birefringence_at_long_wavelengths": 0.074, "birefringence_at_589_nm": 0.084, "abbe_number": null, "onset_of_direct_absorption_at_1_per_μm_eV": 2.75, "onset_above_band_gap_eV": 0.64, "onset_of_direct_absorption_at_10_per_μm_eV": 4.07, "direct_absorption_at_589_nm_per_μm": 0, "efficiency_of_an_ideal_solar_cell_0.5_μm_thick_by_direct_absorption_percent": 5.8}, "ground_state": {"method": "r²SCAN", "program": "dft", "energy_above_hull_meV_per_atom": 0, "magnetic_order": "none"}, "notes_on_the_results": {"notes": ["Every transition is moved up by 0.78 eV, which makes the least direct gap 2.37 eV, as in HSE06. The band gap in HSE06 is 2.11 eV, and without phonons nothing is absorbed between the two.", "The transition across r²SCAN's least direct gap, at the zone-boundary point k = (0, 1, 0), is forbidden or nearly so: its Kane energy 2|p|²/m is under 0.01 eV. The first transition at that point whose mean Kane energy is 1 eV or more lies 1.79 eV higher.", "Direct absorption that is under 1 per μm, but can still matter in a thick piece, begins at the least direct gap of 2.37 eV.", "Some polarisation reaches 1 per μm at 2.71 eV, and at 3.17 eV all of them do, a spread of 0.47 eV. By axis, it is first reached at 2.83 eV along a, 2.71 eV along b and 3.17 eV along c.", "Up to 9 eV, the mean ε₂, smoothed, has peaks of 9.9 at 4.6 eV and 7.6 at 8.0 eV.", "The mean index rises by 0.1276 from 656 to 486 nm, for an Abbe number of 12.1, which doesn't count, since the crystal absorbs at or near those wavelengths.", "Sunlight (AM1.5G) offers 12.2 mA/cm² above the band gap of 2.11 eV, of which a film 500 nm thick on a mirror, with no reflection at its front, absorbs 3.6. With only the radiative loss of a perfect absorber with that gap, a film's efficiency would be 5.8%."]}, "run_times": {"this_property": ["HSE06 single point with band energies (12 atoms, 81 k-points, bands at 2 k-points): 86 s on 16 vCPUs (AMD EPYC).", "r²SCAN single point with independent-particle optics, 2 runs (12 atoms, 81 k-points): 28 s (1 k-point for the optics, 41 empty bands) and 7.3 min (72 empty bands) on 4 vCPUs (Intel Xeon).", "Together these used 54 vCPU-minutes."]}}